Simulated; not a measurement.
{"formula": "Mn2Co2NiPtGa2", "space_group": "P-4m2", "property": "plasma frequency and Fermi velocity", "method": {"name": "r²SCAN", "program": "The DFT code and BoltzTraP2 26.3.1", "known_error": "In our tests on 28 metals, its plasma frequencies missed the measured ones by 13% in the median and were mostly too high, most of all in the magnets Fe and FeSn, at 1.7 and 2.6 times the measured."}, "notes": ["BoltzTraP2 interpolated the bands from 189 irreducible k-points. The sums over the Fermi surface are at 300 K, without spin–orbit coupling. The plasma frequency is Drude's, unscreened. All electrons are taken to have one mean free path λ, which isn't calculated. Correlations that make electrons heavier are left out.", "These are the figures of the magnetic order that is given, and can change much with that order.", "The remaining notes are on the crystal's structure and ground state.", "r²SCAN can give a metal moments that are too large, or that the real one lacks, and can choose the wrong order."], "structure": {"cell": {"a": 4.132, "c": 5.908}, "sites": [["Mn", "2g", 0, 0.5, 0.2384], ["Co", "1a", 0, 0, 0], ["Co", "1c", 0.5, 0.5, 0.5], ["Ni", "1b", 0.5, 0.5, 0], ["Pt", "1d", 0, 0, 0.5], ["Ga", "2g", 0, 0.5, 0.7613]], "relaxed_in": "r²SCAN", "starting_structure": "a calculated one from the Open Quantum Materials Database"}, "values": {"plasma_frequency_eV": 5.18, "rms_fermi_velocity_1e5_m_per_s": 7.05, "resistivity_times_mean_free_path_1e-16_ohm_m2": 13.9, "lowest_plasma_frequency_eV": 5.15, "highest_plasma_frequency_eV": 5.24, "resistivity_times_mean_free_path_along_best_axis_1e-16_ohm_m2": 13.8, "resistivity_times_mean_free_path_along_worst_axis_1e-16_ohm_m2": 14.0, "spin_polarisation_of_current_percent": 90}, "ground_state": {"method": "r²SCAN", "program": "dft", "energy_above_hull_meV_per_atom": 0, "magnetic_order": "ferromagnetic"}, "notes_on_the_results": {"notes": ["The plasma frequency is 5.15 eV in the ab plane and 5.24 along c, with a root mean square of 5.18.", "The resistivity times λ is 13.8 × 10⁻¹⁶ Ω m² in the ab plane and 14.0 along c, with a harmonic mean of 13.9.", "The mean plasma frequency is 5.05 eV for the majority spin and 1.14 eV for the minority spin, which add in squares. In these sums the two spins have 0.20 and 0.06 states per eV and atom, with root-mean-square velocities of 7.81 and 3.27 × 10⁵ m/s. With one relaxation time, the current's spin polarisation is 90%, in favour of the majority spin."]}, "run_times": {"this_property": ["r²SCAN single point with band energies, 3 runs (8 atoms, 864 k-points, spin-polarised): from 17 s (bands at 84 k-points) to 38 s (bands at 320 k-points) on 16 vCPUs (AMD EPYC), summing to 76 s.", "BoltzTraP2, band interpolation and Boltzmann transport, 2 runs (8 atoms, 9 bands): 13 s (84 irreducible k-points) and 13 s (189 irreducible k-points) on 4 vCPUs (AMD EPYC).", "Together these used 22 vCPU-minutes."]}}